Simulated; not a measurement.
{"formula": "Hf4Ti3Nb", "space_group": "Pmm2", "property": "optical response and colour of a metal", "method": {"name": "r²SCAN", "program": "dft", "known_error": "In our tests on 21 metals, its reflectance near 633 nm missed the measured one by 4 percentage points in the median, but by 19 to 28 in copper, TiN and AuAl₂, and in an earlier test by 38 in VN."}, "notes": ["The spectrum is that of independent particles, without local fields or spin–orbit coupling. The free electrons' damping isn't calculated, but taken as 0.1 eV. The transitions between bands are smeared by 0.1 eV, and their lifetimes, which would smooth peaks and dips, are left out.", "A reflectance is a flat surface's at normal incidence, and the colour is that of its mirror reflection in daylight. They and ε are means over polarisations. The film is free-standing and has that mean ε, and the sunlight is AM1.5G. The sphere is far smaller than the wavelength, and a value for a range is a mean over photon energy.", "The lowest plasmon is taken as the first energy at which ε₁ rises through zero with an ε₂ under 2, or under 5 if that zero is sharp. The strongest peak of energy loss can lie far higher. Over 8 eV ε₁ often grazes zero, so the plasmon can be many eV wide, and another zero could have counted. Its energy hasn't been tested against measurement."], "structure": {"cell": {"a": 3.009, "b": 4.714, "c": 11.239}, "sites": [["Hf", "1a", 0, 0, 0], ["Hf", "1b", 0, 0.5, 0.3582], ["Hf", "1c", 0.5, 0, 0.5025], ["Hf", "1d", 0.5, 0.5, 0.8521], ["Ti", "1a", 0, 0, 0.74], ["Ti", "1b", 0, 0.5, 0.6171], ["Ti", "1c", 0.5, 0, 0.2434], ["Nb", "1d", 0.5, 0.5, 0.1122]], "relaxed_in": "r²SCAN", "starting_structure": "a calculated one from the Alexandria database"}, "values": {"unscreened_plasma_energy_of_free_electrons_eV": 2.69, "least_unscreened_plasma_energy_over_polarisations_eV": 2.42, "polarisation_of_plasmon_and_onset": "along a", "lowest_plasmon_eV": 8.28, "interband_onset_eV": null, "reflectance_percent": {"450 nm": 57, "550 nm": 60, "633 nm": 61, "650 nm": 61}, "permittivity_at_633_nm": {"ε1": -2.5, "ε2": 29}, "interband_ε2": {"0.5 eV": 60, "0.75 eV": 47, "1 eV": 41, "1.25 eV": 40, "1.5 eV": 37, "2 eV": 29, "3 eV": 16, "5 eV": 7.7}, "plasmonic_quality_−ε1/ε2_at_633_nm": 0.09, "colour_CIELAB": {"L*": 82, "a*": 0, "b*": 3, "C*": 3}, "sunlight_absorbed_by_an_opaque_piece_percent": 39, "daylight_through_a_10_nm_film_percent": 17, "width_of_hyperbolic_range_eV": 0.0, "absorption_of_a_small_sphere_in_water_um2_per_um3": {"400 to 700 nm": 13, "700 to 1350 nm": 3.6}, "mean_interband_ε2_from_800_to_2500_nm": 43}, "ground_state": {"method": "r²SCAN", "program": "dft", "energy_above_hull_meV_per_atom": 55, "magnetic_order": "none"}, "notes_on_the_results": {"notes": ["The free electrons' plasma energy is 2.69 eV (3.0 along a, 2.6 along b and 2.4 along c). The plasmon is given for light polarised along a, where the crystal conducts best. That polarisation's ε₁ first rises through zero at 0.68 eV, but with an ε₂ of 37 that is too damped to count as a plasmon. The lowest zero that is sharp, or has little loss, is the plasmon at 8.28 eV.", "For light polarised along a, the ε₂ of the transitions between bands is already over 1 at 0.3 eV, the lowest energy that is looked at, so no onset is given. A clear window, in which it stays under 1 just above the plasmon, is looked for only where the plasmon lies under 5 eV.", "At 633 nm, by axis, ε is 1.5 + 30i along a, −4.7 + 27i along b and −4.3 + 31i along c. Depending on the polarisation, it reflects 59% along a, 62% along b and 63% along c, a contrast of 4 points.", "The absorption of a small sphere of it in water has no strong, clear peak between 0.5 and 5 eV, but rises to 69 μm² per μm³ by 5 eV. The sphere's plasmon needs ε₁ near −3.5 and a small ε₂.", "From 1.25 eV to 2.00 eV, ε₁ is negative for one polarisation and positive for another, and that is the widest of several such stretches. But to count as hyperbolic it has to be larger in size than ε₂ in both, and no such range is 0.05 eV wide. Within that stretch it comes nearest at 1.64 eV, where ε is 6.9 + 32i along a, −5.6 + 32i along b and 0.30 + 39i along c."]}, "run_times": {"this_property": ["r²SCAN single point with independent-particle optics (8 atoms, 378 k-points, 189-point k-mesh for the optics, 165 bands, k·p interpolation between the k-points): 2.0 min on 4 vCPUs (AMD EPYC)."]}}